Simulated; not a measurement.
{"material": "Ni₂In on 4H-SiC(0001)", "family": "contacts to silicon carbide", "design": {"semiconductor": "4H-SiC", "face": "(0001)", "contact": "Ni2In"}, "name": "Ni₂In on 4H-SiC(0001)", "semiconductor": "4H-SiC", "semiconductor_face": "(0001)", "contact": "Ni2In", "contact_structure": "relaxed from COD 7063465", "contact_space_group": "P6_3/mmc", "spin": "none, so any magnetic order is left out", "terminating_element": null, "segregated_element": null, "method": "Periodic cells of alternating semiconductor and contact, each with two interfaces and its own orientation of the contact, which takes the strain. The learned potential PET-MAD chose each cell's endings and arrangement. Our DFT code then relaxed all but the semiconductor's middle in r²SCAN (PAW, 480 eV). A barrier joins r²SCAN's Fermi level to the bulk's HSE06 band edges through the electrostatic potential in that middle, with spin–orbit coupling in the valence edge. It is the named face's, and the interface energy is the mean of that face's and the opposite one's. The interface energy is against the bulk semiconductor and a bulk supercell of the strained contact that is free to distort, at the chemical potentials given, which are in the middle of any range that is left free, and against the pure element for any added atoms. That supercell has the area in which the cell was searched, and is at least 8 Å thick. The interface energy with no reservoir has each cell at the potentials that favour it least, of those that the two crystals allow. A relaxation has settled once its forces are under 0.12 eV/Å and the next step promises under 0.03 eV, or once they are under 0.35 eV/Å and two steps have gained under 0.03 eV.", "check_against_measurements": {"summary": "This method failed its comparison with measurements on such contacts. Against 8 published barriers of cleanly laid or reacted contacts on bare 6H-SiC, it was 0.39 eV off (root mean square), and 0.18 eV too high on average. Seven more, on oxygen-covered 3C-SiC, were 0.71 eV too low. Over all 15, the difference between two contacts was 0.51 eV off, which is worse than the 0.41 eV of predicting none, and had the right sign in only 12 of 23 pairs that differ by 0.2 eV or more. Most compounds, and interface energies, are unchecked. The calculated gaps are 0.11 to 0.14 eV under the measured ones in Hara's thesis (Kyoto University). So these values are this method's, and aren't known to be a real contact's.", "properties": {}}, "notes": ["with one cell, the barrier is that of the arrangement found, and another search could give a different one", "on this polar face the barrier is rough, as the potential's slope in the semiconductor's middle is followed in a straight line to the face", "every interface is clean and at 0 K; the search lets the outer 3 to 4 Å of each crystal mix, which for a reactive metal can take up most or all of the contact, as that may be only 11 Å thick", "the search is short and can miss the lowest arrangement, and the barriers have no image lowering or band bending", "the k-mesh is shifted to leave out the zone's centre, so states at a band's very edge aren't sampled; a negative barrier means that the Fermi level lies in the band, and its size is rough", "VASP supplied the band edges' small steps from the k-mesh to the true extrema, and the spin–orbit shift", "the search could add or remove outer atoms, so the element that meets the contact needn't be the one that usually ends this face"], "electron_barrier_eV": 1.42, "hole_barrier_eV": 1.72, "hse06_band_gap_eV": 3.14, "interface_energy_J_per_m2": 0.94, "interface_energy_with_no_reservoir_J_per_m2": 1.29, "values_are": "means over the cells", "cells_without_a_result": 0, "barrier_standard_error_eV": 0.27, "barrier_standard_error_is": "from the 0.27 eV by which such a contact's cells usually scatter", "chemical_potentials_against_the_elements_eV": {"Si": -0.36, "C": -0.36, "Ni": -0.01, "In": -0.02}, "cells": [{"contact_face": "(10-10)", "contact_strains_percent": [2.7, -3.8], "area_angstrom2": 65.5, "formula": "C64In18Ni41Si72", "electron_barrier_eV": 1.42, "hole_barrier_eV": 1.72, "interface_energy_J_per_m2": 0.94, "rough_electron_barrier_at_the_opposite_face_eV": 1.32, "k_mesh": [6, 2, 1], "largest_force_eV_per_angstrom": 0.085, "relaxation_settled": true, "thickest_mixed_layer_angstrom": 0.0, "contact_atoms": 59, "contact_atoms_over_3.6_angstrom_from_the_semiconductors": 36, "structure_from_the_learned_potential": {"lattice_angstrom": [[0.0, 5.327, 0.0], [-12.303, 0.0, 0.0], [2.974, 1.405, 34.591]], "species": ["Ni", "Ni", "Ni", "In", "In", "In", "In", "In", "In", "Ni", "Ni", "Ni", "Ni", "Ni", "Ni", "Ni", "Ni", "Si", "Si", "Si", "Si", "Si", "Si", "Si", "Si", "C", "C", "C", "C", "C", "C", "C", "C", "Si", "Si", "Si", "Si", "Si", "Si", "Si", "Si", "C", "C", "C", "C", "C", "C", "C", "C", "Si", "Si", "Si", "Si", "Si", "Si", "Si", "Si", "C", "C", "C", "C", "C", "C", "C", "C", "Si", "Si", "Si", "Si", "Si", "Si", "Si", "Si", "C", "C", "C", "C", "C", "C", "C", "C", "Si", "Si", "Si", "Si", "Si", "Si", "Si", "Si", "C", "C", "C", "C", "C", "C", "C", "C", "Si", "Si", "Si", "Si", "Si", "Si", "Si", "Si", "C", "C", "C", "C", "C", "C", "C", "C", "Si", "Si", "Si", "Si", "Si", "Si", "Si", "Si", "C", "C", "C", "C", "C", "C", "C", "C", "Si", "Si", "Si", "Si", "Si", "Si", "Si", "Si", "C", "C", "C", "C", "C", "C", "C", "C", "Si", "Si", "Si", "Si", "Si", "Si", "Si", "Si", "Ni", "Ni", "Ni", "Ni", "Ni", "Ni", "Ni", "Ni", "Ni", "In", "In", "In", "In", "In", "In", "Ni", "Ni", "Ni", "Ni", "Ni", "Ni", "Ni", "Ni", "Ni", "Ni", "Ni", "Ni", "In", "In", "In", "In", "In", "In", "Ni", "Ni", "Ni", "Ni", "Ni", "Ni", "Ni", "Ni", "Ni"], "cartesian_positions_angstrom": [[-11.676, 2.501, -13.997], [-3.518, 2.516, -13.97], [-7.58, 3.506, -13.738], [-7.496, 0.754, -13.31], [-3.315, 5.261, -13.374], [-11.835, 5.233, -13.35], [-1.434, 2.688, -12.68], [-9.736, 2.904, -12.556], [-5.435, 2.992, -12.505], [-3.257, 3.731, -11.125], [-11.966, 3.712, -11.095], [-7.576, 2.443, -11.11], [-8.889, 0.22, -11.1], [-4.188, 1.025, -11.095], [-1.51, 0.511, -11.073], [-6.456, 5.044, -11.06], [-11.167, 1.051, -11.062], [-6.048, 1.551, -9.828], [-9.404, 1.952, -9.784], [-4.683, 4.611, -9.767], [-10.489, 4.566, -9.754], [-1.484, 4.118, -9.734], [-2.785, 1.941, -9.731], [-7.921, 4.142, -9.712], [-0.291, 1.936, -9.708], [-6.135, 1.742, -7.928], [-4.618, 4.44, -7.891], [-9.254, 1.78, -7.884], [-7.707, 4.389, -7.862], [-10.748, 4.469, -7.862], [-1.532, 4.442, -7.86], [-3.064, 1.785, -7.856], [-0.01, 1.791, -7.84], [-7.701, 0.869, -7.292], [-6.152, 3.525, -7.272], [-4.601, 0.888, -7.251], [-12.292, 3.568, -7.234], [-10.777, 0.902, -7.234], [-3.071, 3.556, -7.237], [-1.537, 0.889, -7.228], [-9.244, 3.542, -7.207], [-12.297, 3.56, -5.345], [-1.538, 0.888, -5.342], [-9.232, 3.547, -5.332], [-10.766, 0.892, -5.344], [-6.148, 3.541, -5.373], [-7.69, 0.883, -5.382], [-3.078, 3.556, -5.35], [-4.612, 0.886, -5.359], [-10.766, 4.444, -4.713], [-12.304, 1.78, -4.718], [-7.686, 4.436, -4.729], [-9.226, 1.771, -4.72], [-4.616, 4.437, -4.724], [-6.153, 1.769, -4.73], [-1.537, 4.442, -4.718], [-3.076, 1.777, -4.72], [-10.765, 4.44, -2.836], [-12.303, 1.776, -2.836], [-7.69, 4.44, -2.836], [-9.227, 1.776, -2.836], [-4.614, 4.44, -2.836], [-6.152, 1.776, -2.836], [-1.538, 4.44, -2.836], [-3.076, 1.776, -2.836], [-9.227, 5.327, -2.205], [-10.765, 2.664, -2.205], [-6.152, 5.327, -2.205], [-7.69, 2.664, -2.205], [-3.076, 5.327, -2.205], [-4.614, 2.664, -2.205], [0.0, 0.0, -2.205], [-1.538, 2.664, -2.205], [-9.227, 5.327, -0.312], [-10.765, 2.664, -0.312], [-6.152, 5.327, -0.312], [-7.69, 2.664, -0.312], [-3.076, 5.327, -0.312], [-4.614, 2.664, -0.312], [0.0, 0.0, -0.312], [-1.538, 2.664, -0.312], [-10.765, 4.44, 0.312], [-12.303, 1.776, 0.312], [-7.69, 4.44, 0.312], [-9.227, 1.776, 0.312], [-4.614, 4.44, 0.312], [-6.152, 1.776, 0.312], [-1.538, 4.44, 0.312], [-3.076, 1.776, 0.312], [-10.765, 4.44, 2.199], [-12.303, 1.776, 2.199], [-7.69, 4.44, 2.199], [-9.227, 1.776, 2.199], [-4.614, 4.44, 2.199], [-6.152, 1.776, 2.199], [-1.538, 4.44, 2.199], [-3.076, 1.776, 2.199], [-12.303, 3.552, 2.83], [-1.538, 0.888, 2.83], [-9.227, 3.552, 2.83], [-10.765, 0.888, 2.83], [-6.152, 3.552, 2.83], [-7.69, 0.888, 2.83], [-3.076, 3.552, 2.83], [-4.614, 0.888, 2.83], [-12.307, 3.557, 4.722], [-1.541, 0.889, 4.726], [-9.222, 3.557, 4.722], [-10.764, 0.892, 4.717], [-6.147, 3.549, 4.736], [-7.685, 0.889, 4.726], [-3.08, 3.549, 4.736], [-4.613, 0.883, 4.734], [-10.765, 4.443, 5.332], [-12.304, 1.78, 5.333], [-7.681, 4.443, 5.351], [-9.226, 1.78, 5.334], [-4.614, 4.44, 5.372], [-6.148, 1.77, 5.362], [-1.545, 4.442, 5.35], [-3.079, 1.771, 5.362], [-10.765, 4.447, 7.215], [-9.229, 1.783, 7.218], [-12.3, 1.783, 7.218], [-1.548, 4.444, 7.244], [-7.679, 4.444, 7.244], [-3.077, 1.767, 7.26], [-6.149, 1.766, 7.26], [-4.612, 4.442, 7.281], [-10.764, 2.676, 7.831], [-12.305, 5.334, 7.839], [-9.225, 5.334, 7.839], [-1.534, 2.664, 7.852], [-7.692, 2.665, 7.852], [-4.613, 2.661, 7.895], [-3.074, 5.324, 7.923], [-6.152, 5.324, 7.922], [-12.301, 0.015, 9.723], [-9.232, 0.015, 9.723], [-10.767, 2.698, 9.728], [-1.517, 2.657, 9.749], [-7.713, 2.656, 9.748], [-4.614, 2.65, 9.79], [-6.155, 5.31, 9.852], [-3.078, 5.311, 9.854], [-9.249, 1.775, 10.351], [-12.283, 1.775, 10.351], [-10.767, 4.488, 10.384], [-6.17, 1.799, 10.412], [-3.057, 1.799, 10.415], [-1.474, 4.408, 10.44], [-7.756, 4.407, 10.439], [-4.615, 4.395, 10.551], [-10.761, 2.651, 11.91], [-6.547, 0.134, 12.062], [-2.666, 0.133, 12.071], [-2.58, 2.827, 12.39], [-6.639, 2.829, 12.388], [-10.76, 0.061, 12.43], [-0.532, 4.107, 12.552], [-8.685, 4.111, 12.554], [-4.608, 4.082, 12.798], [-8.675, 1.429, 13.255], [-0.54, 1.424, 13.255], [-4.611, 1.434, 13.339], [-10.768, 3.708, 14.318], [-2.496, 4.42, 14.46], [-6.719, 4.437, 14.447], [-10.761, 1.081, 14.769], [-2.545, 1.776, 14.794], [-6.67, 1.798, 14.806], [-4.603, 2.914, 15.779], [-8.687, 2.893, 15.834], [-0.54, 2.894, 15.851], [-4.609, 0.187, 15.888], [-8.653, 0.308, 15.828], [-0.569, 0.316, 15.841], [-2.594, 4.052, 16.89], [-6.627, 4.016, 16.863], [-10.764, 4.54, 16.604], [-2.641, 1.435, 17.26], [-6.591, 1.409, 17.266], [-10.754, 1.797, 17.186], [-4.62, 4.094, 18.398], [-8.768, 4.368, 18.167], [-0.444, 4.373, 18.184], [-4.616, 1.366, 18.95], [-8.694, 1.739, 18.785], [-0.528, 1.737, 18.754], [-6.66, 2.883, 19.556], [-10.769, 2.875, 19.564], [-2.547, 2.919, 19.54], [-6.754, 0.204, 19.614], [-10.753, 0.244, 19.506], [-2.465, 0.226, 19.61]]}, "structure_relaxed_in_r2scan": {"lattice_angstrom": [[0.0, 5.327, 0.0], [-12.303, 0.0, 0.0], [2.981, 1.433, 34.54]], "species": ["Ni", "Ni", "Ni", "In", "In", "In", "In", "In", "In", "Ni", "Ni", "Ni", "Ni", "Ni", "Ni", "Ni", "Ni", "Si", "Si", "Si", "Si", "Si", "Si", "Si", "Si", "C", "C", "C", "C", "C", "C", "C", "C", "Si", "Si", "Si", "Si", "Si", "Si", "Si", "Si", "C", "C", "C", "C", "C", "C", "C", "C", "Si", "Si", "Si", "Si", "Si", "Si", "Si", "Si", "C", "C", "C", "C", "C", "C", "C", "C", "Si", "Si", "Si", "Si", "Si", "Si", "Si", "Si", "C", "C", "C", "C", "C", "C", "C", "C", "Si", "Si", "Si", "Si", "Si", "Si", "Si", "Si", "C", "C", "C", "C", "C", "C", "C", "C", "Si", "Si", "Si", "Si", "Si", "Si", "Si", "Si", "C", "C", "C", "C", "C", "C", "C", "C", "Si", "Si", "Si", "Si", "Si", "Si", "Si", "Si", "C", "C", "C", "C", "C", "C", "C", "C", "Si", "Si", "Si", "Si", "Si", "Si", "Si", "Si", "C", "C", "C", "C", "C", "C", "C", "C", "Si", "Si", "Si", "Si", "Si", "Si", "Si", "Si", "Ni", "Ni", "Ni", "Ni", "Ni", "Ni", "Ni", "Ni", "Ni", "In", "In", "In", "In", "In", "In", "Ni", "Ni", "Ni", "Ni", "Ni", "Ni", "Ni", "Ni", "Ni", "Ni", "Ni", "Ni", "In", "In", "In", "In", "In", "In", "Ni", "Ni", "Ni", "Ni", "Ni", "Ni", "Ni", "Ni", "Ni"], "cartesian_positions_angstrom": [[-11.689, 2.455, -13.991], [-3.502, 2.451, -13.952], [-7.586, 3.553, -13.667], [-7.509, 0.794, -13.284], [-3.35, 5.217, -13.382], [-11.801, 5.211, -13.351], [-1.433, 2.72, -12.652], [-9.75, 2.887, -12.549], [-5.422, 2.967, -12.503], [-3.257, 3.739, -11.11], [-11.983, 3.743, -11.082], [-7.572, 2.459, -11.125], [-8.881, 0.261, -11.062], [-4.165, 1.018, -11.107], [-1.5, 0.487, -11.071], [-6.449, 5.009, -11.076], [-11.17, 1.066, -11.058], [-6.047, 1.535, -9.85], [-9.393, 1.985, -9.77], [-4.694, 4.62, -9.764], [-10.462, 4.558, -9.753], [-1.493, 4.104, -9.72], [-2.788, 1.938, -9.721], [-7.913, 4.146, -9.704], [-0.303, 1.946, -9.705], [-6.136, 1.744, -7.942], [-4.614, 4.446, -7.891], [-9.255, 1.79, -7.877], [-7.71, 4.39, -7.855], [-10.746, 4.473, -7.865], [-1.533, 4.445, -7.857], [-3.063, 1.789, -7.85], [-0.011, 1.797, -7.841], [-7.7, 0.871, -7.302], [-6.152, 3.528, -7.281], [-4.604, 0.892, -7.256], [-12.291, 3.573, -7.236], [-10.777, 0.905, -7.241], [-3.071, 3.558, -7.237], [-1.536, 0.895, -7.229], [-9.243, 3.55, -7.199], [-12.298, 3.561, -5.341], [-1.538, 0.889, -5.338], [-9.233, 3.549, -5.323], [-10.767, 0.893, -5.342], [-6.147, 3.54, -5.371], [-7.689, 0.884, -5.381], [-3.077, 3.557, -5.344], [-4.614, 0.886, -5.356], [-10.767, 4.446, -4.716], [-12.302, 1.781, -4.723], [-7.685, 4.437, -4.735], [-9.226, 1.771, -4.726], [-4.616, 4.437, -4.729], [-6.153, 1.77, -4.735], [-1.537, 4.444, -4.721], [-3.078, 1.777, -4.725], [-10.765, 4.44, -2.836], [-12.303, 1.776, -2.836], [-7.69, 4.44, -2.836], [-9.227, 1.776, -2.836], [-4.614, 4.44, -2.836], [-6.152, 1.776, -2.836], [-1.538, 4.44, -2.836], [-3.076, 1.776, -2.836], [-9.227, 5.327, -2.205], [-10.765, 2.664, -2.205], [-6.152, 5.327, -2.205], [-7.69, 2.664, -2.205], [-3.076, 5.327, -2.205], [-4.614, 2.664, -2.205], [0.0, 0.0, -2.205], [-1.538, 2.664, -2.205], [-9.227, 5.327, -0.312], [-10.765, 2.664, -0.312], [-6.152, 5.327, -0.312], [-7.69, 2.664, -0.312], [-3.076, 5.327, -0.312], [-4.614, 2.664, -0.312], [0.0, 0.0, -0.312], [-1.538, 2.664, -0.312], [-10.765, 4.44, 0.312], [-12.303, 1.776, 0.312], [-7.69, 4.44, 0.312], [-9.227, 1.776, 0.312], [-4.614, 4.44, 0.312], [-6.152, 1.776, 0.312], [-1.538, 4.44, 0.312], [-3.076, 1.776, 0.312], [-10.765, 4.44, 2.199], [-12.303, 1.776, 2.199], [-7.69, 4.44, 2.199], [-9.227, 1.776, 2.199], [-4.614, 4.44, 2.199], [-6.152, 1.776, 2.199], [-1.538, 4.44, 2.199], [-3.076, 1.776, 2.199], [-12.303, 3.552, 2.83], [-1.538, 0.888, 2.83], [-9.227, 3.552, 2.83], [-10.765, 0.888, 2.83], [-6.152, 3.552, 2.83], [-7.69, 0.888, 2.83], [-3.076, 3.552, 2.83], [-4.614, 0.888, 2.83], [-12.307, 3.556, 4.719], [-1.541, 0.889, 4.722], [-9.223, 3.556, 4.719], [-10.765, 0.89, 4.714], [-6.146, 3.549, 4.733], [-7.686, 0.89, 4.722], [-3.082, 3.549, 4.733], [-4.613, 0.882, 4.73], [-10.765, 4.441, 5.334], [-12.303, 1.779, 5.335], [-7.68, 4.443, 5.35], [-9.228, 1.78, 5.335], [-4.614, 4.441, 5.377], [-6.148, 1.77, 5.362], [-1.546, 4.443, 5.35], [-3.079, 1.77, 5.361], [-10.765, 4.444, 7.214], [-9.232, 1.782, 7.215], [-12.299, 1.781, 7.215], [-1.547, 4.445, 7.237], [-7.68, 4.444, 7.238], [-3.077, 1.767, 7.254], [-6.15, 1.767, 7.255], [-4.614, 4.442, 7.286], [-10.766, 2.674, 7.842], [-12.305, 5.331, 7.839], [-9.225, 5.332, 7.84], [-1.534, 2.666, 7.851], [-7.693, 2.665, 7.852], [-4.613, 2.659, 7.901], [-3.072, 5.326, 7.929], [-6.156, 5.325, 7.929], [-12.304, 0.008, 9.712], [-9.228, 0.007, 9.713], [-10.766, 2.693, 9.736], [-1.513, 2.652, 9.731], [-7.715, 2.652, 9.733], [-4.613, 2.642, 9.79], [-6.158, 5.306, 9.858], [-3.07, 5.306, 9.858], [-9.24, 1.762, 10.347], [-12.292, 1.763, 10.348], [-10.767, 4.493, 10.39], [-6.175, 1.803, 10.419], [-3.051, 1.802, 10.421], [-1.467, 4.395, 10.451], [-7.762, 4.395, 10.453], [-4.614, 4.387, 10.561], [-10.763, 2.615, 11.898], [-6.547, 0.159, 12.077], [-2.67, 0.157, 12.088], [-2.594, 2.812, 12.41], [-6.626, 2.818, 12.408], [-10.759, 0.064, 12.431], [-0.546, 4.11, 12.561], [-8.673, 4.115, 12.57], [-4.608, 4.106, 12.82], [-8.677, 1.436, 13.26], [-0.542, 1.427, 13.256], [-4.611, 1.436, 13.36], [-10.772, 3.688, 14.298], [-2.49, 4.412, 14.473], [-6.721, 4.437, 14.46], [-10.766, 1.067, 14.768], [-2.545, 1.761, 14.803], [-6.67, 1.791, 14.812], [-4.601, 2.926, 15.782], [-8.698, 2.91, 15.822], [-0.53, 2.904, 15.844], [-4.606, 0.171, 15.863], [-8.648, 0.33, 15.833], [-0.577, 0.335, 15.854], [-2.594, 4.074, 16.912], [-6.622, 4.03, 16.88], [-10.765, 4.556, 16.57], [-2.669, 1.443, 17.243], [-6.564, 1.408, 17.243], [-10.751, 1.824, 17.163], [-4.619, 4.097, 18.423], [-8.78, 4.369, 18.145], [-0.428, 4.362, 18.172], [-4.62, 1.375, 18.952], [-8.69, 1.726, 18.721], [-0.525, 1.714, 18.688], [-6.669, 2.858, 19.519], [-10.766, 2.84, 19.577], [-2.541, 2.887, 19.508], [-6.748, 0.19, 19.57], [-10.749, 0.254, 19.48], [-2.48, 0.2, 19.556]]}}], "notes_on_the_results": {"notes": ["at this strain the contact's ideal crystal is unstable, and distorts in the cell as it does in the bulk; the interface energy is rough, since a thin film needn't distort just as that bulk does, and each 0.03 eV an atom between them is worth about 0.2 J/m², or 23% of the interface energy", "the search could add or remove atoms at the chemical potentials given, as if from a reservoir, and the interface energy includes what that gained; had the two crystals been their only source, with pure elements left over, the same cells would give 1.29 J/m², or less if those elements reacted in turn"]}, "run_times": ["structure search with the learned potential PET-MAD, 2 runs (180 to 195 atoms): 709 to 750 s each on 16 vCPUs (AMD EPYC, Intel Xeon).", "r²SCAN relaxation in our DFT code (195 atoms): 318 s on 16 vCPUs (AMD EPYC).", "r²SCAN single point in our DFT code (195 atoms): 749 s on 16 vCPUs (AMD EPYC).", "relaxation of the strained bulk contact with the learned potential PET-MAD (6 atoms): 19 s on 4 vCPUs (AMD EPYC).", "relaxations of a shaken bulk supercell with the learned potential PET-MAD (72 atoms): 111 s on 16 vCPUs (AMD EPYC).", "r²SCAN relaxation of a bulk supercell of the contact in our DFT code (72 atoms): 83 s on 16 vCPUs (Intel Xeon).", "r²SCAN single point of a bulk supercell of the contact in our DFT code, 2 runs (72 atoms): 41 to 119 s each on 16 vCPUs (Intel Xeon).", "r²SCAN single points of the bulk references in our DFT code (6 atoms): 6 s on 16 vCPUs (Intel Xeon)."]}